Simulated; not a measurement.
{"material": "amorphous SiO₂/largely crystalline HfO₂ with an oxide layer of 75% P and 25% La", "family": "dipole layers between amorphous silica and largely crystalline hafnia", "design": {"dopant": "La", "codopant": "P", "share": 75}, "added_cations_1e14_per_cm2": {"La": 1.81, "P": 5.44}, "method": "Learned potentials made this structure. NEP89 quenched the two films, and PET-MAD relaxed them, and then, with every mass set to 25 u, melted the middle of the stack at 5000 K, held it at 3200 K for 4.5 ps, cooled it to 1400 K in 9 ps and then to 100 K, and relaxed it. r²SCAN at 500 eV (PAW, Γ point, dipole correction) then relaxed it for up to 12 steps, towards 0.12 eV/Å. Atoms tagged 0 stayed where the potentials put them, and those tagged 2 moved as one body. The undoped stacks' and crystalline oxides' values were calculated beforehand in the DFT code, with the same PAW files. A threshold shift is the vacuum step of a blank, which is the same stack with a layer of HfO₂, less this stack's. In trials with P alone, no chain of bonds joined the silica to the hafnia in 3 of 16 cells. The shift of such a cell is that of two separate faces with the oxide between them, and not of a bonded gate stack.", "check_against_measurements": "This method missed its check: for six elements, differences between mean shifts were 0.32 V off, where 0.25 was allowed and predicting no change gives 0.44. That supports a large change's direction, and not its size. The other quantities are unchecked. No measured shift was compared for P.", "limits": "There is no silicon channel, gate metal or fixed charge, and the layer was put at the interface by hand. The potentials have no explicit long-range electrostatics. PET-MAD's energies favour large dipoles more than r²SCAN's do, so it probably exaggerates differences between layers. The slab's free faces can set its gap. The melt's height is fixed by an assumed volume for each oxide, which the added thickness mostly repeats.", "note": "This is one small glass. Its step scatters from glass to glass by 0.6 to 1.2 V, depending on the layer, so only the mean of many is a prediction. A state's shares are as the DFT code divides it among the atoms, and another division would give other shares.", "zero_of_the_shifts": "The blank only adds HfO₂ to HfO₂, which should shift nothing, yet its vacuum step lies 0.26 ± 0.05 V from that of the stack with no layer, for an unknown cause. So the zero of these shifts is unsure by about that much, and those from the blank were mostly more negative than the measured ones.", "threshold_shift_of_all_cells_V": {"mean": -0.51, "standard_error": 0.103, "cells": 127, "mean_from_the_stack_with_no_layer": -0.246}, "r2SCAN": {"vacuum_step_hafnia_less_silica_eV": -1.284, "slab_gap_eV": 4.0, "highest_filled_state_shares": {"O": 0.94, "Si": 0.0, "Hf": 0.05, "La": 0.0, "P": 0.01}, "lowest_empty_state_shares": {"O": 0.39, "Si": 0.0, "Hf": 0.61, "La": 0.0, "P": 0.0}, "threshold_shift_V": -0.081, "largest_force_left_eV_per_angstrom": 0.081, "dopants": {"La": {"effective_coordination_number": 4.1, "oxygen_bond_angstrom": 2.342, "share_of_its_oxygens_on_Si": 0.12, "share_of_its_oxygens_on_Hf": 0.25}, "P": {"effective_coordination_number": 3.94, "oxygen_bond_angstrom": 1.544, "share_of_its_oxygens_on_Si": 0.17, "share_of_its_oxygens_on_Hf": 0.58}}, "Si_O_Si_bridges": 45, "oxygens_on_one_Si": 6, "O_O_bonds": 0}, "structure_from_the_learned_potentials": {"cell_angstrom": [10.5, 10.5, 30.0], "elements": "O O O O O Si Si O Si Si Si Si O O O O O O Si O O O Si O Si Si O Si Si O O O O O O Si O O O O Si O O O O Si Si Si O O O Si Si Si O O O O O O O Si O O O Si O O Si Si O O Hf O O O Hf Hf O O O O Hf O O Hf O O Hf O Hf O O O Hf O O O O O Hf Hf O O O O O O O Hf O O O O O O O Hf Hf Hf Hf O O O O O Hf O O Hf Hf O O Hf Hf O O Hf Hf O Hf Hf O O O O La O P O O O O P O O O La O O P P O O O O P P O O", "tags": "00011101110100101100001110110011101000110001010010101100001001111000111112211211212111211122221112222112222221121112112221112222221211211211122111111111111111111111111111", "positions_angstrom": [[0.65, 7.372, 8.528], [7.923, 1.244, 8.757], [8.606, 9.774, 5.744], [0.746, 2.783, 12.004], [2.702, 9.008, 9.847], [7.465, 7.056, 9.891], [7.054, 9.508, 6.187], [7.137, 5.774, 10.832], [8.264, 2.823, 9.121], [6.307, 4.374, 10.886], [3.577, 5.791, 7.119], [7.083, 10.459, 13.574], [9.646, 9.429, 8.052], [1.666, 3.479, 5.192], [8.975, 7.597, 10.063], [0.365, 2.667, 7.29], [8.757, 3.524, 12.559], [4.069, 4.684, 14.914], [6.63, 6.561, 6.922], [2.725, 1.775, 6.814], [2.504, 6.864, 6.52], [7.392, 6.573, 8.367], [1.34, 1.374, 12.519], [2.029, 0.612, 11.279], [7.355, 3.134, 13.281], [6.426, 0.661, 8.494], [5.674, 0.252, 9.901], [10.019, 3.714, 11.55], [10.016, 9.482, 6.484], [9.395, 3.806, 5.419], [9.571, 3.252, 10.028], [0.114, 5.254, 11.73], [6.436, 8.245, 10.161], [0.58, 0.2, 6.301], [4.43, 9.022, 11.691], [1.262, 1.297, 7.303], [8.175, 3.65, 7.732], [7.003, 2.709, 5.493], [7.04, 3.193, 10.096], [4.899, 4.43, 10.102], [0.353, 3.848, 6.143], [1.536, 0.612, 8.732], [5.041, 6.431, 7.211], [2.274, 1.404, 13.77], [3.737, 4.37, 6.373], [3.294, 8.061, 11.014], [5.783, 1.675, 5.802], [3.136, 2.977, 5.808], [7.054, 1.543, 13.332], [4.432, 2.27, 5.075], [5.362, 7.778, 16.126], [7.929, 3.869, 6.146], [3.603, 5.361, 10.0], [1.623, 10.198, 10.037], [6.676, 9.743, 7.76], [6.801, 7.912, 6.017], [5.627, 1.62, 7.437], [6.175, 0.134, 5.36], [4.113, 6.844, 10.366], [0.434, 5.36, 6.76], [0.163, 8.031, 6.067], [10.097, 8.408, 9.238], [0.249, 9.398, 10.334], [6.194, 3.912, 12.442], [6.879, 9.822, 12.123], [0.928, 6.899, 6.973], [2.892, 5.455, 8.55], [7.207, 5.324, 6.035], [5.82, 9.496, 10.953], [1.644, 5.722, 12.108], [2.562, 4.852, 11.109], [2.096, 7.322, 11.915], [1.42, 5.477, 20.826], [1.542, 0.166, 22.912], [10.286, 8.272, 24.922], [6.83, 6.151, 21.164], [4.988, 5.555, 20.664], [3.289, 1.583, 23.395], [7.966, 8.526, 19.105], [8.386, 0.65, 16.75], [6.79, 0.213, 24.867], [6.807, 1.254, 21.197], [10.287, 6.831, 23.399], [3.326, 6.781, 21.235], [5.109, 1.262, 19.268], [8.758, 5.173, 20.856], [5.037, 7.946, 23.108], [8.141, 3.604, 19.947], [5.118, 10.454, 20.826], [9.974, 9.197, 20.806], [5.038, 9.419, 24.497], [8.549, 5.418, 22.913], [3.288, 0.214, 24.868], [8.535, 7.944, 23.111], [3.125, 8.026, 19.41], [4.888, 9.072, 19.405], [3.03, 4.366, 20.284], [6.784, 8.272, 24.925], [5.038, 2.697, 23.105], [6.79, 5.462, 24.868], [5.038, 4.169, 24.496], [3.711, 2.764, 19.293], [4.781, 1.859, 15.289], [10.291, 5.463, 24.872], [3.288, 5.464, 24.87], [3.289, 8.274, 24.923], [8.549, 0.166, 22.913], [1.54, 5.416, 22.913], [10.29, 0.212, 24.87], [10.013, 8.005, 19.313], [5.473, 3.75, 19.905], [8.538, 2.695, 23.11], [2.419, 9.724, 20.42], [7.409, 6.454, 17.242], [3.222, 1.399, 21.177], [1.538, 7.944, 23.112], [6.94, 2.909, 17.347], [8.701, 2.784, 16.339], [3.287, 6.834, 23.397], [6.786, 6.833, 23.399], [1.538, 9.419, 24.498], [2.265, 6.018, 16.015], [0.02, 4.181, 20.87], [0.602, 1.157, 20.838], [5.043, 0.17, 22.912], [10.29, 3.022, 24.92], [8.539, 9.418, 24.497], [6.786, 3.023, 24.921], [1.541, 2.694, 23.108], [1.541, 4.168, 24.497], [8.232, 10.028, 20.888], [3.29, 3.022, 24.922], [1.96, 5.387, 13.663], [6.888, 2.344, 19.336], [6.787, 1.585, 23.397], [10.175, 6.708, 21.254], [2.466, 8.722, 17.742], [8.542, 4.168, 24.497], [6.217, 8.043, 18.12], [4.817, 6.662, 18.962], [5.346, 3.462, 15.973], [10.29, 1.581, 23.396], [5.039, 5.419, 22.911], [6.569, 9.183, 21.323], [8.458, 0.79, 19.214], [6.036, 9.741, 14.571], [2.635, 1.388, 15.947], [8.583, 10.076, 14.153], [1.948, 0.718, 20.383], [9.218, 4.725, 16.791], [9.13, 6.036, 18.977], [3.952, 3.24, 17.428], [10.237, 9.858, 18.098], [9.375, 0.599, 17.919], [1.831, 3.598, 15.441], [7.297, 3.569, 14.859], [0.368, 10.221, 15.237], [1.473, 8.141, 15.988], [10.464, 0.472, 12.871], [5.838, 9.864, 17.089], [5.182, 9.277, 15.82], [2.539, 4.869, 15.063], [1.347, 6.92, 19.339], [3.735, 9.642, 15.513], [10.119, 1.95, 17.691], [2.26, 1.306, 18.957], [8.874, 6.076, 17.424], [9.894, 0.408, 14.311], [9.599, 1.854, 14.74], [9.852, 7.203, 17.032]]}, "structure_after_r2SCAN": {"cell_angstrom": [10.5, 10.5, 30.0], "elements": "O O O O O Si Si O Si Si Si Si O O O O O O Si O O O Si O Si Si O Si Si O O O O O O Si O O O O Si O O O O Si Si Si O O O Si Si Si O O O O O O O Si O O O Si O O Si Si O O Hf O O O Hf Hf O O O O Hf O O Hf O O Hf O Hf O O O Hf O O O O O Hf Hf O O O O O O O Hf O O O O O O O Hf Hf Hf Hf O O O O O Hf O O Hf Hf O O Hf Hf O O Hf Hf O Hf Hf O O O O La O P O O O O P O O O La O O P P O O O O P P O O", "tags": "00011101110100101100001110110011101000110001010010101100001001111000111112211211212111211122221112222112222221121112112221112222221211211211122111111111111111111111111111", "positions_angstrom": [[0.65, 7.372, 8.528], [7.923, 1.244, 8.757], [8.606, 9.774, 5.744], [0.719, 3.003, 11.942], [2.775, 9.181, 9.913], [7.5, 7.107, 9.879], [7.054, 9.508, 6.187], [7.173, 5.819, 10.797], [8.236, 2.833, 9.12], [6.3, 4.452, 10.819], [3.577, 5.791, 7.119], [7.057, 10.76, 13.584], [9.646, 9.429, 8.052], [1.666, 3.479, 5.192], [9.011, 7.619, 10.052], [0.365, 2.667, 7.29], [8.711, 3.79, 12.48], [3.901, 5.127, 14.847], [6.63, 6.561, 6.922], [2.725, 1.775, 6.814], [2.504, 6.864, 6.52], [7.392, 6.573, 8.367], [1.29, 1.624, 12.546], [1.921, 0.745, 11.344], [7.321, 3.413, 13.234], [6.426, 0.661, 8.494], [5.681, 0.282, 9.905], [9.982, 3.9, 11.463], [10.016, 9.482, 6.484], [9.395, 3.806, 5.419], [9.538, 3.321, 9.987], [0.097, 5.438, 11.529], [6.53, 8.325, 10.229], [0.58, 0.2, 6.301], [4.515, 9.053, 11.74], [1.262, 1.297, 7.303], [8.175, 3.65, 7.732], [7.003, 2.709, 5.493], [7.007, 3.214, 10.086], [4.919, 4.534, 10.007], [0.353, 3.848, 6.143], [1.536, 0.612, 8.732], [5.041, 6.431, 7.211], [2.215, 1.778, 13.795], [3.737, 4.37, 6.373], [3.354, 8.16, 11.015], [5.783, 1.675, 5.802], [3.136, 2.977, 5.808], [7.022, 1.831, 13.304], [4.432, 2.27, 5.075], [5.211, 8.271, 16.183], [7.929, 3.869, 6.146], [3.618, 5.454, 9.986], [1.62, 10.291, 10.098], [6.676, 9.743, 7.76], [6.801, 7.912, 6.017], [5.627, 1.62, 7.437], [6.175, 0.134, 5.36], [4.122, 6.956, 10.279], [0.434, 5.36, 6.76], [0.163, 8.031, 6.067], [10.132, 8.434, 9.244], [0.284, 9.415, 10.346], [6.112, 4.09, 12.385], [6.924, 10.025, 12.162], [0.928, 6.899, 6.973], [2.892, 5.455, 8.55], [7.207, 5.324, 6.035], [5.888, 9.575, 11.004], [1.606, 5.86, 12.026], [2.616, 4.972, 11.136], [2.128, 7.434, 11.868], [1.255, 6.352, 20.854], [1.347, 1.071, 22.957], [10.091, 9.176, 24.967], [6.644, 6.959, 21.17], [4.795, 6.374, 20.718], [3.094, 2.488, 23.44], [7.758, 9.238, 19.187], [8.214, 1.31, 16.797], [6.596, 1.118, 24.912], [6.603, 2.089, 21.237], [10.092, 7.736, 23.443], [3.126, 7.635, 21.29], [4.924, 2.074, 19.306], [8.588, 5.943, 20.922], [4.843, 8.851, 23.153], [7.976, 4.317, 20.132], [4.904, 11.284, 20.87], [9.768, 10.022, 20.872], [4.844, 10.324, 24.542], [8.354, 6.323, 22.957], [3.093, 1.119, 24.913], [8.34, 8.849, 23.155], [2.981, 8.914, 19.464], [4.797, 9.858, 19.474], [2.837, 5.251, 20.224], [6.59, 9.177, 24.97], [4.843, 3.602, 23.15], [6.595, 6.367, 24.912], [4.844, 5.074, 24.54], [3.558, 3.632, 19.265], [4.728, 2.36, 15.364], [10.096, 6.368, 24.917], [3.094, 6.369, 24.915], [3.094, 9.179, 24.968], [8.355, 1.071, 22.957], [1.346, 6.321, 22.958], [10.096, 1.117, 24.915], [9.767, 8.778, 19.418], [5.3, 4.574, 19.94], [8.344, 3.6, 23.155], [2.441, 10.655, 20.516], [7.24, 7.111, 17.365], [3.035, 2.372, 21.223], [1.343, 8.849, 23.156], [6.867, 3.624, 17.354], [8.601, 3.415, 16.324], [3.092, 7.739, 23.442], [6.591, 7.738, 23.443], [1.344, 10.324, 24.542], [2.054, 6.555, 15.773], [-0.121, 5.027, 20.994], [0.445, 1.967, 20.838], [4.848, 1.075, 22.957], [10.096, 3.927, 24.964], [8.344, 10.323, 24.542], [6.592, 3.928, 24.966], [1.346, 3.6, 23.153], [1.346, 5.073, 24.542], [8.033, 10.867, 20.984], [3.096, 3.927, 24.966], [1.729, 5.48, 13.585], [6.706, 3.154, 19.373], [6.593, 2.49, 23.441], [9.984, 7.55, 21.273], [2.439, 9.635, 17.768], [8.347, 5.073, 24.542], [6.041, 8.733, 18.18], [4.59, 7.461, 19.016], [5.271, 4.015, 15.921], [10.095, 2.486, 23.44], [4.845, 6.324, 22.956], [6.378, 10.037, 21.435], [8.238, 1.542, 19.251], [5.942, 10.116, 14.547], [2.601, 1.82, 16.004], [8.524, 10.471, 14.29], [1.823, 1.617, 20.427], [9.03, 5.395, 16.814], [9.021, 6.708, 19.027], [3.93, 3.96, 17.406], [10.035, 10.568, 18.193], [9.176, 1.304, 17.984], [1.724, 4.046, 15.616], [7.238, 3.974, 14.772], [0.285, 10.723, 15.377], [1.351, 8.672, 16.17], [10.388, 0.799, 12.97], [5.606, 10.441, 17.026], [5.027, 9.734, 15.774], [2.372, 5.269, 15.02], [1.19, 7.813, 19.33], [3.6, 10.069, 15.378], [9.944, 2.633, 17.747], [2.119, 2.149, 18.983], [8.71, 6.74, 17.483], [9.81, 0.857, 14.409], [9.509, 2.317, 14.763], [9.665, 7.868, 17.05]]}, "run_times": ["melt and quench of 2 cells with the learned potential PET-MAD, 64 runs (170 atoms): 2,454 to 5,757 s each on 4 vCPUs (AMD EPYC, Intel Xeon).", "r²SCAN relaxation, 128 runs (170 atoms): 108 to 1,222 s each on 16 vCPUs (AMD EPYC, Intel Xeon).", "HSE06 single point, 4 runs (170 atoms): 408 to 921 s each on 16 vCPUs (AMD EPYC, Intel Xeon)."]}